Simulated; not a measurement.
{"formula": "Sr2SnS3F2", "space_group": "Pnma", "property": "the band gap in LAK, TASK, mTASK or HLE17, semilocal stand-ins for a hybrid", "method": {"name": "a meta-GGA made for gaps, starting from the crystal as relaxed in r²SCAN", "program": "VASP 6.6.1", "settings": {"functional": "mTASK"}, "run_in": "mTASK", "in_general": "Each meta-GGA is self-consistent on the ground state's structure and magnetic order, without spin–orbit coupling. Against measured gaps, our mean signed errors for s–p semiconductors and for insulators over 4.5 eV were: TASK +0.1 and −0.5 eV, mTASK +0.4 and +0.5, LAK −0.2 and −2.4, HLE17 −0.3 and −1.7, and r²SCAN −0.6 and −2.5. All were low for oxides with empty d shells, and TASK averaged −0.7 in oxides and fluorides. VASP gives the levels, and our own scripts find the band edges. Any check in GPAW calls Libxc through a wrapper of our own for LAK and HLE17, and makes some of its PAW files afresh."}, "values": {"band_gap_in_mTASK_in_eV": 3.43, "excess_of_the_least_direct_gap_over_the_band_gap_in_mTASK_in_eV": 0}, "structure": {"cell": {"a": 5.967, "b": 18.898, "c": 5.975}, "sites": [["Sr", "8d", 0.2469, 0.073, -0.0024], ["Sn", "4c", 0.343, 0.25, 0.5727], ["S", "4c", 0.2511, 0.25, -0.0238], ["S", "8d", 0.2571, 0.6326, -0.0137], ["F", "8d", 0.0008, 0.4997, 0.2525]], "relaxed_in": "r²SCAN", "starting_structure": "a measured one from the Crystallography Open Database"}, "notes_on_the_results": {"notes": ["Band gap in mTASK, by VASP, on the structure that r²SCAN gave: 3.43 eV, direct, at Γ.", "Band gap in r²SCAN itself, by our DFT code in the ground state: 2.53 eV, direct, at Γ."]}, "run_times": {"this_calculation": ["VASP, mTASK ground state and band-edge search (32 atoms, 16 k-points): 24 min on 16 vCPUs (AMD EPYC)."]}}